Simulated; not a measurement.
{"formula": "CaFeTi2O6", "space_group": "P4_2/nmc", "property": "surface energy and band edges", "of": {"face": "(0 0 1)", "terminations": ["2 O, with 2 O at 0.28 Å and 4 Ti at 0.55 Å beneath it as cut", "Ca, with Fe2O4 at 0.21 Å beneath it as cut"]}, "method": {"name": "r²SCAN+U (U = 2.5 eV on Fe and 1.4 eV on Ti) on a slab", "program": "dft"}, "notes": ["Those differ slightly, which adds to the error of any difference between the runs, and can by itself fail a check.", "The cut breaks 10.7 Ca–O (2.33 to 2.47 Å), 7.1 Ti–O (1.99 Å) and 3.6 Fe–O (2.06 Å) bonds per nm², besides 3.6 Fe–O (2.81 Å) contacts, for the two new faces together.", "The slab's two sides differ, so its energy and stress are their means, and any pair of numbers is in the order of the terminations.", "With a U, the d or f electrons at a face may have several states, and no other was sought.", "The slab is bare and stoichiometric. A learned potential (PET-OMat) chose its cut.", "The remaining notes are on the crystal's structure and ground state.", "In our tests on oxides, the gap in r²SCAN with a U missed measured ones by 0.5 eV on average, and was about as often too wide as too narrow.", "r²SCAN+U can choose the wrong magnetic order, or give one to a crystal that really has none."], "caution": "Some of these results are doubtful; see the notes after them.", "structure": {"origin_choice": 2, "cell": {"a": 7.495, "c": 7.582}, "sites": [["Ca", "4d", 0.25, 0.25, 0.2227], ["Fe", "2a", 0.75, 0.25, 0.75], ["Fe", "2b", 0.75, 0.25, 0.25], ["Ti", "8e", 0, 0, 0], ["O", "8f", 0.0569, 0.9431, 0.25], ["O", "8g", 0.25, 0.0561, 0.9636], ["O", "8g", 0.25, 0.5418, 0.5726]], "relaxed_in": "r²SCAN+U (U = 2.5 eV on Fe and 1.4 eV on Ti)", "starting_structure": "a calculated one from the Materials Project", "slab": {"atoms": 120, "thickness_A": 22.7, "surface_cell": {"a": 7.49, "b": 7.49, "gamma": 90.0}}}, "values": {"mean_surface_energy_J_per_m2": null, "ionisation_energy_eV": null, "electron_affinity_eV": null}, "ground_state": {"method": "r²SCAN+U", "program": "dft", "energy_above_hull_meV_per_atom": 11, "magnetic_order": "ferromagnetic", "kind_of_order_is_decided_in_this_method": false}, "notes_on_the_results": {"notes": ["As cut, the slab has an electric field inside, from a polar cut or from charge that passes between its sides, and it wasn't relaxed. Another termination of this face needn't have one. Such a field tilts a slab's levels, and makes its energy depend on its thickness. So its figures are unreliable, and none is given as a value.", "The remaining notes are on the crystal's structure and ground state.", "The magnetic order is undecided, since the lowest states are too close to rank with confidence.", "The gap depends on the order: in r²SCAN+U and on the same k-points, another state, with opposed spins and no net moment, has a gap that is 0.10 eV wider."], "on_the_method": {"known_error": "None applies, since it gives no value."}}, "run_times": {"this_property": ["The learned potential PET-OMat, first guess at the structure, which DFT may not use (40 atoms): 9 s on 4 vCPUs (AMD EPYC).", "The learned potential PET-OMat, screening and relaxations of candidate slabs, 5 runs: from 2.5 min (at most 96 atoms, 1 face) to 13 min (at most 200 atoms, 8 faces) on 16 vCPUs (AMD EPYC), summing to 26 min.", "r²SCAN+U single point, 10 runs (spin-polarised): from 12 s (40 atoms, 36 k-points) to 18 min (120 atoms, 9 k-points, cell with vacuum) on 16 vCPUs, summing to 46 min.", "r²SCAN+U single point, 2 runs (40 atoms, 30 k-points, spin-polarised): 74 to 81 s each on 4 vCPUs (Intel Xeon).", "r²SCAN+U relaxation in a fixed cell, 6 runs (spin-polarised): from 2.1 min (40 atoms, 36 k-points, 5 steps) to 18 min (120 atoms, 9 k-points, cell with vacuum, 9 steps) on 16 vCPUs, summing to 60 min.", "r²SCAN+U single point, 2 runs (120 atoms, spin-polarised, cell with vacuum): 16 min (6 k-points) and 30 min (9 k-points) on 16 vCPUs.", "r²SCAN+U single point (120 atoms, 64 k-points, spin-polarised, cell with vacuum): 1.7 h on 32 vCPUs (Intel Xeon).", "r²SCAN+U single point with band energies (120 atoms, 9 k-points, bands at 20 k-points, spin-polarised, cell with vacuum): 5.5 min on 16 vCPUs (AMD EPYC).", "r²SCAN+U single point with band energies (40 atoms, 3×3×3 k-mesh, bands at 1 k-point, spin-polarised): 48 s on 4 vCPUs (Intel Xeon).", "HSE06 single point with band energies (40 atoms, 3×3×3 k-mesh, bands at 2 k-points, spin-polarised): 6.3 min on 32 vCPUs (Intel Xeon).", "PBEsol+U single point (40 atoms, 8 k-points, spin-polarised): 26 s on 4 vCPUs (AMD EPYC).", "PBEsol+U search for the lowest filling of the orbitals (40 atoms, 8 k-points, spin-polarised, light settings): 14 min on 4 vCPUs (AMD EPYC).", "PBEsol+U single point (40 atoms, 8 k-points, spin-polarised): 26 s on 4 vCPUs (AMD EPYC).", "HSE06 single point with band energies (40 atoms, 3×3×3 k-mesh, bands at 2 k-points, spin-polarised): 1.7 min on 32 vCPUs (Intel Xeon).", "HSE06 single point (80 atoms, 4 k-points, spin-polarised, cell with vacuum): 2.0 h on 32 vCPUs (AMD EPYC).", "r²SCAN+U relaxation in a fixed cell, with its SCF unconverged (80 atoms, 6 k-points, spin-polarised, cell with vacuum): 14 min on 16 vCPUs (AMD EPYC).", "r²SCAN+U relaxation in a fixed cell (80 atoms, 6 k-points, spin-polarised, cell with vacuum, 12 steps): 2.5 h on 32 vCPUs (Intel Xeon).", "Together these used 257 vCPU-hours.", "These runs were for 4 cuts of its faces together."]}}